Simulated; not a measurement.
{"formula": "NiSi", "space_group": "Pnma", "property": "dilute substitutional solute", "of": {"solute": "Ir"}, "method": {"name": "r²SCAN supercell, relaxed in a fixed cell and corrected for its strain", "program": "dft", "known_error": "In pure non-magnetic metals, plain r²SCAN missed 22 measured heats of solution by 0.13 eV on average and up to 0.5, 32 changes of volume by 0.6 Å³ and up to 3.8, with transition metals' the worst, and 18 bindings with a vacancy by 0.07 eV and up to 0.2, and all three heats at saturation were 0.3 to 0.7 eV too high; no compound was checked."}, "notes": ["One atom of Ir took the place of one of Ni or Si in a supercell of 64 atoms that repeats every 10.1 Å, and the atoms were relaxed in the fixed cell. Each of two unlike sites was calculated.", "No site between the atoms was calculated. Each relaxation kept its starting symmetry, so a lower form with less would have been missed. Zero-point motion and the entropy of vibrations are left out."], "caution": "The crystal's structure or ground state is in some doubt; see the notes after the results.", "values": {"replaces": "Ni", "heat_of_solution_from_its_element_eV": -1.41, "chemical_potential_of_the_replaced_atom_for_that_heat_from_its_element_eV": -0.85, "heat_of_solution_at_saturation_eV": 0.09, "change_of_volume_Å3_per_solute_atom": 5.5}, "structure": {"cell": {"a": 5.104, "b": 3.354, "c": 5.558}, "sites": [["Ni", "4c", 0.0078, 0.25, 0.1888], ["Si", "4c", 0.1787, 0.25, 0.5841]], "relaxed_in": "r²SCAN", "starting_structure": "a measured one from the Crystallography Open Database"}, "ground_state": {"method": "r²SCAN", "program": "dft", "energy_above_hull_meV_per_atom": 0, "magnetic_order": "none"}, "notes_on_the_results": {"notes": ["Its heat of solution on Ni is −1.41 eV, counted from fcc Ir (space group Fm-3m), so dissolving it gives off heat. That is for the growth of the host that favours the solute most, with a chemical potential, counted from the element at 0 K, of −0.85 eV for Ni, in equilibrium with solid NiSi₂ from the Materials Project. It would be 1.85 eV on Si, in the growth that favours each. At saturation the heat on Ni is 0.09 eV, with chemical potentials, counted from the elements at 0 K, of −1.29 eV for Ir and −0.64 eV for Ni, in equilibrium with solid NiIrSi₂ from our own calculations. The higher that is, the less dissolves.", "Relaxing moves the nearest atoms: 6 Si by 0.06 Å outwards on average; 4 Ni by 0.04 Å outwards on average. By the cell's stress and the host's bulk modulus, each atom of Ir would swell the crystal by 5.5 Å³, or 46% of a mean atom's volume. For the fixed cell's strain, 0.02 eV has been taken off its energy there. The Ir has next to no moment.", "The remaining notes are on the crystal's structure and ground state.", "Learned potentials relaxed some other structures of this formula and put them higher, and DFT didn't calculate them, so one may still be lower."]}, "run_times": {"this_property": ["Choice of a supercell: 2 s on 16 vCPUs (Intel Xeon).", "r²SCAN single point, 6 runs: from 8 s (8 atoms, 1,536 k-points) to 4.1 min (64 atoms, 192 k-points) on 16 vCPUs (AMD EPYC), summing to 10 min.", "r²SCAN single point (8 atoms, 1,536 k-points): 13 s on 4 vCPUs (AMD EPYC).", "r²SCAN relaxation in a fixed cell, 4 runs (64 atoms, 3×3×3 k-mesh): from 45 s (5 steps) to 91 s (7 steps) on 16 vCPUs (AMD EPYC), summing to 4.0 min.", "Together these used 3.9 vCPU-hours.", "Its runs, timed or not, include those on the perfect crystal, but not any shared ones behind its elements' energies and its competing phases."]}}